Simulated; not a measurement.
{"formula": "KCuHg2Br6", "space_group": "P1", "property": "orbital make-up of the electronic states", "method": {"name": "r²SCAN+rVV10, with Löwdin's projections of the states", "program": "our DFT code", "known_error": "In our tests on 61 crystals, our DFT code and VASP agreed within 0.05 eV on a centre and 1 point on a share nine times in ten, but another choice of orbitals often changes a share by 10 to 60% of itself, and typically moves a centre by 0.1 eV, or by 0.3 for an early metal's d and 0.7 for a metal's p."}, "notes": ["Our DFT code projects the states on free atoms' orbitals, made orthogonal by Löwdin's method, and our own script averages over energy, so counts and shares are approximate.", "A shell's centre is the mean energy of the middle 80% of its filled states, over all its element's atoms, and its marks are the means around their 10% and 90% points. Its count includes its share of the bonds, so a formally empty shell has one too.", "Energies are from the valence-band top, and states are counted down to −12 eV, or −17 for K 3p, Hg 5d and Br 4p. A shell may have gaps between its marks, so its centre is a mean and needn't be a level. Weight in a distant band can pull a mark far out, and the centre too.", "The shares of the highest filled and the lowest empty state are means over any states that are degenerate with them. Those within 0.3 eV can differ, since a flatter band nearby can outweigh that state.", "These states are calculated without spin–orbit coupling, which would split Br 4p and Hg 5d.", "The remaining notes are on the crystal's structure and ground state.", "r²SCAN binds monovalent Cu in halides too weakly against divalent Cu and the metal, by 0.3 to 0.5 eV for each Cu atom in our tests against measurement. So it makes the real CuCl, CuBr and CuI unstable, and halides with less Cu too stable.", "r²SCAN+rVV10 puts Cu's and Ag's filled d levels too high, so such a compound's gap is typically 1 to 2 eV too narrow, and can close."], "caution": "Some of these results are doubtful; see the notes after them.", "structure": {"cell": {"a": 6.989, "b": 7.299, "c": 7.397, "alpha": 115.49, "beta": 99.38, "gamma": 102.51}, "sites": [["K", "1a", 0, 0, 0], ["Cu", "1a", 0.2838, 0.8093, 0.437], ["Hg", "1a", 0.3452, 0.4947, 0.7706], ["Hg", "1a", 0.6211, 0.4808, 0.2957], ["Br", "1a", 0.0949, 0.6371, 0.6121], ["Br", "1a", 0.1451, 0.0795, 0.4645], ["Br", "1a", 0.1946, 0.484, 0.0961], ["Br", "1a", 0.5653, 0.09, 0.1282], ["Br", "1a", 0.6439, 0.8536, 0.5555], ["Br", "1a", 0.7129, 0.5347, 0.93]], "relaxed_in": "r²SCAN+rVV10", "starting_structure": "a calculated one from the Alexandria database"}, "values": {"filled_shells": {"K 3p": {"electrons_per_atom": 6.0, "centre_eV": -13.45, "lower_mark_eV": -13.5, "upper_mark_eV": -13.4}, "Cu 3d": {"electrons_per_atom": 9.8, "centre_eV": -0.63, "lower_mark_eV": -2.9, "upper_mark_eV": -0.1}, "Hg 5d": {"electrons_per_atom": 9.9, "centre_eV": -7.07, "lower_mark_eV": -7.6, "upper_mark_eV": -5.9}, "Br 4p": {"electrons_per_atom": 5.5, "centre_eV": -3.02, "lower_mark_eV": -5.2, "upper_mark_eV": -1.7}}, "shares_within_0.3_eV_of_the_valence_band_top_percent": {"Cu 3d": 74, "Br 4p": 23, "the rest": 3}, "shares_within_0.3_eV_of_the_conduction_band_bottom_percent": {"Br 4p": 38, "Cu 3d": 4, "Hg 5d": 3, "the rest": 55}, "shares_of_the_highest_filled_state_percent": {"Cu 3d": 70, "Br 4p": 27, "Hg 5d": 1, "the rest": 3}, "shares_of_the_lowest_empty_state_percent": {"Br 4p": 36, "Cu 3d": 4, "Hg 5d": 3, "the rest": 57}}, "ground_state": {"method": "r²SCAN+rVV10", "program": "our DFT code", "energy_above_hull_meV_per_atom": 52, "magnetic_order": "none"}, "notes_on_the_results": {"notes": ["The highest energy at which K 3p holds most of the states is −13.38 eV, and the next band begins 5.50 eV above that.", "The rest of the states lies in shells that aren't named, such as most elements' outer s, or in no orbital, as between the atoms. At the conduction-band bottom it is so large that the named shells are a poor description. Most metals' empty p shells aren't projected on, so their neighbours' counts and shares take in part of that weight.", "The remaining notes are on the crystal's structure and ground state.", "The crystal's relaxation moved far from the starting structure."]}, "run_times": {"this_property": ["Our DFT code, r²SCAN+rVV10 single point with density of states (10 atoms, 5×5×5 k-mesh, 9×9×9 k-mesh for the density of states): 1.9 min on 16 vCPUs (Intel Xeon)."]}}